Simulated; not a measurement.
{"formula": "Ni2AuGa2", "space_group": "P4/mbm", "property": "Bader charges", "method": {"name": "r²SCAN, with Bader's analysis of the density", "program": "our DFT code", "known_error": "In our tests on over 100 crystals, our DFT code's and VASP's mean charges of an element differed by 0.01 e in the median, and by about 0.3 e at most, in perchlorates, where our DFT code's match a calculation with all the electrons."}, "notes": ["A Bader charge is not an oxidation state: in a salt it's usually smaller, and in an alloy it also counts how the atoms share the space.", "Our own script averages the atoms' charges, and gives any maximum of the density on a bond between two like atoms of a non-metal or metalloid to those atoms.", "Electrons between the atoms, as in an electride, count as an atom's unless the density has a maximum there.", "The values leave out spin–orbit coupling."], "values": {"mean_charges_e": {"Ni": -0.27, "Au": -0.4, "Ga": 0.47}, "mean_basin_volumes_Å3": {"Ni": 12.0, "Au": 18.5, "Ga": 12.0}}, "structure": {"cell": {"a": 6.931, "c": 2.767}, "sites": [["Ni", "4g", 0.1331, 0.6331, 0], ["Au", "2a", 0, 0, 0], ["Ga", "4h", 0.3374, 0.8374, 0.5]], "relaxed_in": "r²SCAN", "starting_structure": "a calculated one from the Alexandria database"}, "ground_state": {"method": "r²SCAN", "program": "our DFT code", "energy_above_hull_meV_per_atom": 66, "magnetic_order": "none"}, "run_times": {"this_property": ["Our DFT code, r²SCAN single point with Bader charges (10 atoms, 648 k-points): 29 s on 4 vCPUs (AMD EPYC)."]}}